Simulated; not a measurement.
{"formula": "AgCuHgSnSe4", "space_group": "I-4", "property": "surface energy and work function", "of": {"face": "(1 0 1)", "terminations": ["Se, with Hg at 0.69 Å beneath it as cut", "Cu, with Se at 0.66 Å beneath it as cut"]}, "method": {"name": "r²SCAN+rVV10 on a slab", "program": "dft", "known_error": "In our r²SCAN tests, work functions were 0.2 eV too low on average and up to 0.7 (37 faces of 16 crystals), and five elements' mean surface energies within 21% of measurement; compounds' are untested."}, "notes": ["The surface stress is rough: in our test on one face of a metal, it went from 0.8 to 1.9 N/m with the mesh and the thickness.", "The cut breaks 5.1 Cu–Se (2.41 Å), 2.5 Ag–Se (2.62 Å) and 2.5 Hg–Se (2.67 Å) bonds per nm², for the two new faces together.", "The slab's two sides differ, so its energy and stress are their means, and any pair of numbers is in the order of the terminations.", "The slab is bare and stoichiometric. A learned potential (PET-OMat) chose its cut and starting positions, from which r²SCAN+rVV10 relaxed it, with its middle held. A reconstruction may have been missed, and no other thickness was tried.", "The values leave out spin–orbit coupling.", "The remaining notes are on the crystal's structure and ground state.", "r²SCAN+rVV10 puts Cu's and Ag's filled d levels too high, so such a compound's gap is typically 0.6 to 1.1 eV too narrow, and can close."], "caution": "Some of these results are doubtful; see the notes after them.", "values": {"mean_surface_energy_J_per_m2": 0.42, "work_function_eV": null, "mean_tensile_surface_stress_averaged_over_directions_N_per_m": 0.2, "outer_atoms_move_out_from_slab_middle_A": [{"Se": -0.04}, {"Cu": -1.02}]}, "structure": {"cell": {"a": 5.817, "c": 12.252}, "sites": [["Ag", "2a", 0, 0, 0], ["Cu", "2c", 0, 0.5, 0.25], ["Hg", "2b", 0, 0, 0.5], ["Sn", "2d", 0, 0.5, 0.75], ["Se", "8g", 0.2334, 0.2587, 0.1349]], "relaxed_in": "r²SCAN+rVV10", "starting_structure": "a calculated one from the Open Quantum Materials Database", "slab": {"atoms": 24, "thickness_A": 15.8, "surface_cell": {"a": 5.82, "b": 7.38, "gamma": 113.2}}}, "ground_state": {"method": "r²SCAN+rVV10", "program": "dft", "energy_above_hull_meV_per_atom": 23, "magnetic_order": "none"}, "notes_on_the_results": {"notes": ["The crystal has next to no gap, but the slab has one of 0.30 eV, and its Fermi level is taken at the middle of that. So its levels are unreliable, and aren't given as values.", "Relaxing moves Cu atoms by up to 1.2 Å, so the values are of a face that has rearranged, and may no longer end as it was cut.", "Another cut of this face gives 0.43 J/m², as the mean of its two sides."]}, "run_times": {"this_property": ["The learned potential PET-OMat, first guess at the structure, which DFT may not use (8 atoms): 12 s on 4 vCPUs (Intel Xeon).", "The learned potential PET-OMat, screening and relaxations of candidate slabs, 3 runs (at most 112 atoms): from 46 s (1 face) to 5.0 min (14 faces) on 16 vCPUs, summing to 7.3 min.", "r²SCAN+rVV10 relaxation in a fixed cell, 4 runs (cell with vacuum): from 63 s (24 atoms, 25 k-points, 7 steps) to 3.3 min (48 atoms, 21 k-points, 7 steps) on 16 vCPUs (AMD EPYC), summing to 7.3 min.", "r²SCAN+rVV10 single point, 6 runs: from 36 s (8 atoms, 1,024 k-points) to 1.8 min (16 atoms, 520 k-points) on 16 vCPUs (AMD EPYC), summing to 8.5 min.", "r²SCAN+rVV10 single point, 2 runs (8 atoms): 3.4 min (1,040 k-points) and 6.0 min (1,100 k-points) on 4 vCPUs (Intel Xeon).", "r²SCAN+rVV10 single point with band energies (24 atoms, 80 k-points, bands at 29 k-points, cell with vacuum): 8 s on one H100 GPU.", "r²SCAN+rVV10 single point with band energies (48 atoms, 40 k-points, bands at 22 k-points, cell with vacuum): 4.1 min on 16 vCPUs (AMD EPYC).", "Together these used 7.9 vCPU-hours and 8 s of an H100.", "These runs were for 4 cuts of its faces together."]}}